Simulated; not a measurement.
{"formula": "La6MgZn", "space_group": "I4/mmm", "property": "electric field gradients and quadrupole couplings", "method": {"name": "r²SCAN", "program": "dft", "known_error": "In our tests on 74 crystals, none a known magnet or with a U, 83 quadrupole couplings lay typically 10% from the measured ones, but small ones can be far off, and in four salts with nearly degenerate d orbitals Fe's Mössbauer splittings were mostly 1.6 to 3 times too large."}, "notes": ["The gradients are for atoms at rest. Vzz is the tensor's principal value of largest size. A coupling is the size of eQVzz/h, for the isotope's tabulated quadrupole moment Q (Stone, IAEA, INDC(NDS)-0833, 2021). A site's number counts its element's sites in the structure's order.", "The gradients are those of the magnetic state, whose order, uneven filling of the orbitals or slight distortion can give a site a gradient or an asymmetry that the structure's symmetry forbids. Where it makes a site's atoms differ, the largest is given. An NQR line leaves out the hyperfine field of that order, which would split it.", "The remaining notes are on the crystal's structure and ground state.", "r²SCAN can give a metal moments that are too large, or that the real one lacks, and can choose the wrong order."], "caution": "Some of these results are doubtful; see the notes after them.", "values": {"sites": {"La1": {"Vzz_1e21_V_per_m2": 1.97, "asymmetry": 0.0, "Vzz_axis": "along c", "isotope": "139La", "quadrupole_coupling_size_MHz": 9.81, "highest_NQR_line_MHz": 2.1}, "La2": {"Vzz_1e21_V_per_m2": 3.95, "asymmetry": 0.76, "Vzz_axis": "along c", "isotope": "139La", "quadrupole_coupling_size_MHz": 19.7, "highest_NQR_line_MHz": 3.96}, "Mg": {"Vzz_1e21_V_per_m2": -0.46, "asymmetry": 0.0, "isotope": "25Mg", "quadrupole_coupling_size_MHz": 2.2, "highest_NQR_line_MHz": 0.661}, "Zn": {"Vzz_1e21_V_per_m2": -0.55, "asymmetry": 0.0, "isotope": "67Zn", "quadrupole_coupling_size_MHz": 1.62, "highest_NQR_line_MHz": 0.486}}}, "structure": {"cell": {"a": 5.504, "c": 17.832}, "sites": [["La", "4e", 0, 0, 0.2491], ["La", "8g", 0, 0.5, 0.1053], ["Mg", "2a", 0, 0, 0], ["Zn", "2b", 0, 0, 0.5]], "relaxed_in": "r²SCAN", "starting_structure": "a calculated one from the Alexandria database"}, "ground_state": {"method": "r²SCAN", "program": "dft", "energy_above_hull_meV_per_atom": 20, "magnetic_order": "antiferromagnetic"}, "notes_on_the_results": {"notes": ["At La1, a coarser mesh of k-points changes the gradient by 6%.", "At Mg and Zn, a coarser mesh of k-points may change the gradient by up to a quarter, or by 0.04 × 10²¹ V/m² where it is small."]}, "run_times": {"this_property": ["r²SCAN single point with electric field gradients, 2 runs (16 atoms, spin-polarised): 94 s (243 k-points) and 2.3 min (384 k-points) on 16 vCPUs (AMD EPYC)."]}}